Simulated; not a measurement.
{"formula": "Ca7CuPt2O12", "space_group": "C2", "property": "surface energy and band edges", "of": {"face": "(1 0 0)", "terminations": ["half a plane of O, with half a plane of O at 0.74 Å and Ca3Cu at 1.25 Å beneath it as cut", "half a plane of O, with half a plane of O at 0.66 Å and 2 Ca at 1.09 Å beneath it as cut"]}, "method": {"name": "r²SCAN on a slab", "program": "dft", "known_error": "Magnets with a gap are untested, and on ten faces of other crystals ionisation energies were on average 0.8 eV too low in r²SCAN and 0.4 eV off in HSE06, and up to 1.7 and 1.1 too low."}, "notes": ["Those differ slightly, which adds to the error of any difference between the runs, and can by itself fail a check.", "The slab was started in the crystal's magnetic order, and no other was tried at the face.", "The band edges are the crystal's own, and leave out the face's states in the gap, which either side may hold.", "The moments are sizes, for each element's outermost atoms, however deep those lie. Each is within a sphere whose radius is about 0.4 of its atom's shortest bond, so a change in that bond at the face changes the value by that alone.", "The cut isn't flat, but goes round some atoms.", "The slab's two sides differ, so its energy and stress are their means, and any pair of numbers is in the order of the terminations.", "The slab's atoms weren't shaken in DFT, so any distortion that orders the orbitals at the face may have been missed. In our tests with a U on six faces whose ions have a choice of orbitals, shaking lowered two surface energies, by 12 and 23%.", "The slab is bare and stoichiometric. A learned potential (PET-OMat) chose its cut and starting positions, from which r²SCAN relaxed it, with its middle held. A reconstruction may have been missed.", "The values leave out spin–orbit coupling.", "The remaining notes are on the crystal's structure and ground state.", "r²SCAN binds monovalent Cu in oxides too weakly against divalent Cu and the metal, by about 0.1 eV for each Cu atom in our test against measurement. So it makes Cu₂O unstable against CuO and Cu, though the real one is stable.", "r²SCAN can choose the wrong magnetic order, or give one to a crystal that really has none."], "caution": "Some of these results are doubtful; see the notes after them.", "structure": {"cell": {"a": 9.145, "b": 9.311, "c": 6.487, "beta": 91.1}, "sites": [["Ca", "2a", 0, 0, 0], ["Ca", "2a", 0, 0.3582, 0], ["Ca", "2b", 0, 0.2104, 0.5], ["Ca", "4c", 0.1808, 0.6836, 0.1341], ["Ca", "4c", 0.1867, 0.5415, 0.6322], ["Cu", "2b", 0, 0.8036, 0.5], ["Pt", "4c", 0.246, 0.8693, 0.75], ["O", "4c", 0.0641, 0.4741, 0.3034], ["O", "4c", 0.0557, 0.7645, 0.793], ["O", "4c", 0.1359, 0.0518, 0.6868], ["O", "4c", 0.1372, 0.1878, 0.1822], ["O", "4c", 0.2131, 0.8038, 0.456], ["O", "4c", 0.2375, 0.4274, 0.9505]], "relaxed_in": "r²SCAN", "starting_structure": "a measured one from the Crystallography Open Database", "slab": {"atoms": 110, "thickness_A": 22.9, "surface_cell": {"a": 6.49, "b": 9.31, "gamma": 90.0}}}, "values": {"mean_surface_energy_J_per_m2": 1.41, "ionisation_energy_eV": [4.81, 5.6], "electron_affinity_eV": [3.52, 4.3], "filled_surface_states_above_valence_top_eV": 0.2, "empty_surface_states_below_conduction_bottom_eV": 0.74, "mean_tensile_surface_stress_averaged_over_directions_N_per_m": 0.9, "outer_atoms_move_out_from_slab_middle_A": [{"O": -0.41}, {"O": -0.22}], "moment_within_spheres_of_topmost_atoms_μB": [{"Cu": 0.49}, {"Cu": 0.61}], "their_moment_within_spheres_in_the_crystal_μB": [{"Cu": 0.63}, {"Cu": 0.63}]}, "ground_state": {"method": "r²SCAN", "program": "dft", "energy_above_hull_meV_per_atom": 15, "magnetic_order": "ferromagnetic", "kind_of_order_is_decided_in_this_method": false}, "notes_on_the_results": {"notes": ["The slab has a gap of at most 0.4 eV. That may be because its faces have states of their own or charge passes between them, but also because its d or f electrons have filled other orbitals than in the crystal, so all its values are doubtful.", "A calculation of the band edges in HSE06 failed.", "The cut breaks 23.2 Ca–O (2.27 to 2.83 Å), 3.3 Pt–O (2.02 to 2.04 Å) and 1.7 Cu–O (1.98 Å) bonds per nm², besides 1.7 Cu–O (2.88 Å) contacts, for the two new faces together.", "The remaining notes are on the crystal's structure and ground state.", "The magnetic order is undecided, since the lowest states are too close to rank with confidence.", "The gap depends on the order: in r²SCAN and on the same k-points, another state, with opposed spins and no net moment, has a gap that is 0.10 eV wider.", "Without a U, the gap in r²SCAN of a compound with moments on an open d shell can be several times too narrow."]}, "run_times": {"this_property": ["The learned potential PET-OMat, first guess at the structure, which DFT may not use (22 atoms): 16 s on 4 vCPUs (AMD EPYC).", "The learned potential PET-OMat, screening and relaxations of candidate slabs, 6 runs (at most 96 atoms): from 72 s (1 face) to 10 min (14 faces) on 16 vCPUs, summing to 19 min.", "r²SCAN single point, with its SCF unconverged (110 atoms, 12 k-points, spin-polarised, cell with vacuum): 55 min on 16 vCPUs (AMD EPYC).", "r²SCAN single point, 2 runs (110 atoms, spin-polarised, cell with vacuum): 77 min (12 k-points) and 81 min (54 k-points) on 32 vCPUs.", "r²SCAN single point (66 atoms, 81 k-points, spin-polarised, cell with vacuum): 86 min on 16 vCPUs (AMD EPYC).", "r²SCAN single point, 29 runs (spin-polarised): from 19 s (22 atoms, 72 k-points) to 18 min (110 atoms, 54 k-points, cell with vacuum) on 16 vCPUs (AMD EPYC), summing to 1.9 h.", "r²SCAN single point, 6 runs (spin-polarised, cell with vacuum): from 7.9 min (66 atoms, 81 k-points) to 22 min (132 atoms, 36 k-points) on 32 vCPUs (AMD EPYC), summing to 97 min.", "r²SCAN relaxation in a fixed cell, 6 runs (spin-polarised, cell with vacuum): from 89 s (44 atoms, 9 k-points, 6 steps) to 17 min (88 atoms, 18 k-points, 5 steps) on 16 vCPUs (AMD EPYC), summing to 41 min.", "r²SCAN relaxation in a fixed cell (132 atoms, 18 k-points, spin-polarised, cell with vacuum, 6 steps): 23 min on 32 vCPUs (AMD EPYC).", "r²SCAN single point with band energies, 2 runs (spin-polarised, cell with vacuum): 6.2 min (66 atoms, 25 k-points, bands at 20 k-points) and 13 min (110 atoms, 20 k-points, bands at 17 k-points) on 16 vCPUs (AMD EPYC).", "r²SCAN single point with band energies (22 atoms, 32 k-points, bands at 1 k-point, spin-polarised): 41 s on 4 vCPUs (AMD EPYC).", "r²SCAN single point with band energies (132 atoms, 36 k-points, bands at 17 k-points, spin-polarised, cell with vacuum): 28 min on 32 vCPUs (AMD EPYC).", "HSE06 single point (22 atoms, 32 k-points, spin-polarised): 68 s on 16 vCPUs (AMD EPYC).", "HSE06 single point (44 atoms, 9 k-points, spin-polarised, cell with vacuum): 75 min on 16 vCPUs (AMD EPYC).", "HSE06 single point (88 atoms, 8 k-points, spin-polarised, cell with vacuum): 4.4 h on 32 vCPUs (Intel Xeon).", "HSE06 single point, unfinished (66 atoms, 6 k-points, spin-polarised, cell with vacuum): 5.0 h on 16 vCPUs (AMD EPYC).", "Together these used 495 vCPU-hours.", "These runs were for 9 cuts of its faces together."]}}